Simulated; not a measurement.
{"formula": "BeSiP2", "space_group": "I-42d", "property": "point defect", "of": {"defect": "O on P's site"}, "method": {"name": "r²SCAN supercell at one k-point, searched from several starting structures in PBEsol, corrected for its size, and set against HSE06's band edges", "program": "VASP 6.6.1, with our DFT code for the band edges and the permittivity, and pydefect 0.10.1 for the correction"}, "notes": ["Charges from +1 to −3 were calculated, in a supercell of 48 atoms whose images lie 9.6 Å apart. There, at one mean-value k-point, away from Γ, VASP relaxed 19 defect structures with PBEsol, and then, with r²SCAN, the best at each charge that the defect held. A relaxation stops, often at its first step in the second functional, once it is predicted to gain under 4 meV more in the first or 8 meV in the second, and that gain is counted. One that runs out of steps may have up to 50 meV left. The size correction (after Kumagai and Oba) uses a static permittivity of 9.7 to 10.1 by axis.", "O₂ is taken as no richer than at 1000 K and 1 bar, and all else is at 0 K.", "The remaining notes are on the crystal's structure and ground state.", "The gap in r²SCAN is typically 20 to 30% too narrow, by our tests."], "caution": "Some of these results are doubtful; see the notes after them.", "structure": {"cell": {"a": 5.117, "c": 10.201}, "sites": [["Be", "4a", 0, 0, 0], ["Si", "4b", 0, 0, 0.5], ["P", "8d", 0.2367, 0.25, 0.125]], "relaxed_in": "r²SCAN", "starting_structure": "a calculated one from the Alexandria database"}, "values": {"host_band_gap_eV": 1.87, "stable_charges": [1, 0, -1], "transition_levels": [{"charges": "+1/0", "above_valence_band_eV": 1.43, "below_conduction_band_eV": 0.44}, {"charges": "0/-1", "above_valence_band_eV": 1.55, "below_conduction_band_eV": 0.32}], "formation_energy_with_fermi_level_at_valence_band_top_eV": {"+1": 1.83, "0": 3.26, "-1": 4.81, "-2": 7.43}, "formation_energy_with_fermi_level_in_mid_gap_eV": 2.76, "growth_for_these_energies": {"favours_the_defect": "most", "chemical_potentials_from_elements_at_0_K_eV": {"O": -4.62, "P": -0.11}, "in_equilibrium_with": ["solid BeO from the Materials Project", "solid SiP from the Materials Project"]}, "unpaired_electrons": {"+1": 0, "0": 1, "-1": 0}, "capture_of_a_carrier": {"charge_before": 0, "captures": "hole", "zero_phonon_line_eV": 1.43, "relaxation_energy_eV": 1.04, "mean_phonon_energy_meV": 26, "huang_rhys_factor": 40.6, "classical_barrier_to_nonradiative_capture_eV": 0.04, "emission_peak_if_radiative_eV": null, "emission_width_at_300_K_eV": null}}, "ground_state": {"method": "r²SCAN", "program": "our DFT code", "energy_above_hull_meV_per_atom": 0, "magnetic_order": "none"}, "notes_on_the_results": {"notes": ["Aligned by the mean electrostatic potential, HSE06's valence-band top lies 0.33 eV below r²SCAN's, and its conduction-band bottom 0.07 eV above r²SCAN's, whose gap is 1.47 eV with the supercell's settings. Unless it is said below, a deep level stays put while those edges move, so its depth changes by that edge's shift.", "At a charge of +1, it has 2 Si at 1.71 Å, where P had 2 Be at 2.17 Å and 2 Si at 2.25 Å (of which 2 Be are now 3.01 to 3.04 Å away), and lies 0.7 Å off the site. At a charge of 0, with one unpaired electron and 54% of the atoms' spin on one Si, it has 2 Be at 1.73 Å and 1 Si at 1.75 Å, where P had 2 Be at 2.17 Å and 2 Si at 2.25 Å (of which 1 Si is now 2.93 Å away), and lies 0.6 Å off the site. At a charge of −1, it has 2 Be at 1.71 Å and 1 Si at 1.73 Å, where P had 2 Be at 2.17 Å and 2 Si at 2.25 Å (of which 1 Si is now 2.92 Å away), and lies 0.8 Å off the site.", "At a charge of 0 the defect can capture a hole from the valence-band top, which frees 1.43 eV. The atoms then move, by 6.6 amu^½ Å in mass-weighted distance, and give 1.04 eV to phonons, so the emission peaks at 0.39 eV. Of that relaxation, 0.03 eV is the correction for the cell's size, mostly for the ions' polarisation beyond it. The motion and its forces are only those within the cell. By the forces that set off that motion, the phonons' mean energy is 26 meV, and so the Huang–Rhys factor is 41. That makes the band 0.38 eV wide at half its height in the cold, and 0.57 eV at 300 K. The two states' parabolas cross 0.04 eV up, which is the classical barrier to capture without light. Any error in HSE06's gap passes into these energies. Stiff modes rule the phonons' mean energy, so the Huang–Rhys factor is a lower bound. By these energies so much of what the capture frees goes to phonons that it would hardly give light, so its peak and width are only for information. In our tests in GaN, this method's emission peaks were 0.15 to 0.9 eV too low.", "With the Fermi level at the valence-band top, the formation energy is 10.46 eV at a charge of −3. By these runs that charge is never stable, and in a larger cell the defect may not keep it.", "The charge 0 is stable by only 0.06 eV, which is within this method's error, so it may not be stable at all. Only the nearest neighbours are listed, so longer bonds may be left out."], "on_the_method": {"known_error": "Twenty donors' levels were 0.15 eV from measured ones on average, but the seven deeper than 0.1 eV were 0.4 off and the worst 1.4; formation energies were 0.5 eV off for Schottky and Frenkel pairs, nearly all in halides, and a like calculation of neutral oxygen vacancies was 0.8 eV off."}}, "run_times": {"this_property": ["Our DFT code, r²SCAN single point (8 atoms, 75 k-points): 4 s on 4 vCPUs (Intel Xeon 6975P-C).", "Our DFT code, HSE06 single point with band energies (8 atoms, 147 k-points, bands at 2 k-points): 4.2 min on 16 vCPUs (Intel Xeon).", "Our DFT code, r²SCAN single point with band energies (8 atoms, 147 k-points, bands at 4 k-points): 6 s on 4 vCPUs (Intel Xeon).", "Our DFT code, r²SCAN DFPT Γ-point phonons, permittivity and Born charges with their ground state (8 atoms, 200 k-points, 600-point k-mesh for the density and further k-points of its own for the field's response): 17 s on 16 vCPUs (AMD EPYC).", "pydefect, finite-size charge corrections, 22 runs: 2 to 3 s each on 4 vCPUs (AMD EPYC), summing to 49 s.", "Its runs, timed or not, include those on the perfect crystal, and any on an element, but not those behind its hull of competing phases."]}}